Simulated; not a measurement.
{"formula": "LiMnTeO6", "space_group": "P312", "property": "Bader charges", "method": {"name": "r²SCAN, with Bader's analysis of the density", "program": "our DFT code", "known_error": "In our tests on over 100 crystals, our DFT code's and VASP's mean charges of an element differed by 0.01 e in the median, and by about 0.3 e at most, in perchlorates, where our DFT code's match a calculation with all the electrons."}, "notes": ["A Bader charge is not an oxidation state: in a salt it's usually smaller, and in an alloy it also counts how the atoms share the space.", "Our own script averages the atoms' charges, and gives any maximum of the density on a bond between two like atoms of a non-metal or metalloid to those atoms.", "Electrons between the atoms, as in an electride, count as an atom's unless the density has a maximum there.", "The values leave out spin–orbit coupling.", "The remaining notes are on the crystal's structure and ground state.", "Without a U, r²SCAN can turn an insulating oxide or halide with moments into a metal.", "r²SCAN can give a metal moments that are too large, or that the real one lacks, and can choose the wrong order."], "structure": {"cell": {"a": 4.994, "c": 4.518}, "sites": [["Li", "1a", 0, 0, 0], ["Mn", "1d", "1/3", "2/3", 0.5], ["Te", "1f", "2/3", "1/3", 0.5], ["O", "6l", 0.0079, 0.3667, 0.7292]], "relaxed_in": "r²SCAN", "starting_structure": "a calculated one from the Open Quantum Materials Database"}, "values": {"mean_charges_e": {"Li": 0.92, "Mn": 2.03, "Te": 3.4, "O": -1.06}, "mean_basin_volumes_Å3": {"Li": 3.4, "Mn": 6.5, "Te": 8.6, "O": 13.2}}, "ground_state": {"method": "r²SCAN", "program": "our DFT code", "energy_above_hull_meV_per_atom": 135, "magnetic_order": "ferromagnetic"}, "notes_on_the_results": {"notes": ["The remaining notes are on the crystal's structure and ground state.", "The crystal's relaxation began in space group C2 with 9 atoms in the primitive cell, and ended within 0.03 Å of the higher symmetry of space group P312."]}, "run_times": {"this_property": ["Our DFT code, r²SCAN single point with Bader charges (9 atoms, 864 k-points, spin-polarised): 57 s on 16 vCPUs (Intel Xeon)."]}}